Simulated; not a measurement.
{"formula": "V8Cr2Mn", "space_group": "C2/m", "property": "Bader charges", "method": {"name": "r²SCAN, with Bader's analysis of the density", "program": "our DFT code", "known_error": "In our tests on over 100 crystals, our DFT code's and VASP's mean charges of an element differed by 0.01 e in the median, and by about 0.3 e at most, in perchlorates, where our DFT code's match a calculation with all the electrons."}, "notes": ["Sites are numbered by element in the order of the structure's list, and are given only where an element's atoms differ by 0.05 e or more.", "A Bader charge is not an oxidation state: in a salt it's usually smaller, and in an alloy it also counts how the atoms share the space.", "Our own script averages the atoms' charges, and gives any maximum of the density on a bond between two like atoms of a non-metal or metalloid to those atoms.", "Electrons between the atoms, as in an electride, count as an atom's unless the density has a maximum there.", "The remaining notes are on the crystal's structure and ground state.", "r²SCAN puts the magnetic metals Cr, Fe and Co too low in energy beside many of their compounds, so one that has been made can seem unstable, most of all where that element is among its competing phases.", "r²SCAN can give a metal moments that are too large, or that the real one lacks, and can choose the wrong order."], "caution": "The crystal's structure or ground state is in some doubt; see the notes after the results.", "structure": {"cell": {"a": 13.69, "b": 4.181, "c": 4.882, "beta": 90.62}, "sites": [["V", "4i", 0.0903, 0, 0.4433], ["V", "4i", 0.1803, 0, 0.9119], ["V", "4i", 0.277, 0, 0.3769], ["V", "4i", 0.457, 0, 0.2637], ["Cr", "4i", 0.3634, 0, 0.819], ["Mn", "2a", 0, 0, 0]], "relaxed_in": "r²SCAN", "starting_structure": "a calculated one from the Alexandria database"}, "values": {"mean_charges_e": {"V": 0.27, "Cr": -0.61, "Mn": -0.95}, "charges_of_unlike_sites_e": {"V1": 0.28, "V2": 0.32, "V3": 0.13, "V4": 0.35}, "mean_basin_volumes_Å3": {"V": 12.1, "Cr": 14.2, "Mn": 14.8}}, "ground_state": {"method": "r²SCAN", "program": "our DFT code", "energy_above_hull_meV_per_atom": 16, "magnetic_order": "ferrimagnetic", "kind_of_order_is_decided_in_this_method": false}, "notes_on_the_results": {"notes": ["The remaining notes are on the crystal's structure and ground state.", "The magnetic order is undecided, since the lowest states are too close to rank with confidence."]}, "run_times": {"this_property": ["Our DFT code, r²SCAN single point with Bader charges (11 atoms, 672 k-points, spin-polarised): 90 s on 16 vCPUs (AMD EPYC)."]}}